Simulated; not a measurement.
{"formula": "CaRuO3", "space_group": "P6_322", "property": "band gap", "method": {"name": "HSE06, without phonons or spin–orbit coupling", "program": "dft", "known_error": "In our one test on a magnet of a 4d or 5d metal HSE06's gap was about 2 eV wider than the measured one, and in 44 magnetic insulators of 3d metals it missed by 0.7 eV on average."}, "notes": ["Whether the gap is direct is judged in the zone of the magnetic cell, which is twice as large as the crystal's primitive cell and folds its bands.", "An atomic sphere holds only a third to three quarters of a 4d or 5d ion's spin.", "The remaining notes are on the crystal's structure and ground state.", "Without a U, r²SCAN can turn an insulating oxide or halide with moments into a metal.", "r²SCAN can give a metal moments that are too large, or that the real one lacks, and can choose the wrong order."], "caution": "Some of these results are doubtful; see the notes after them.", "values": {"band_gap_eV": 0.94, "gap_type": "direct", "least_direct_gap_eV": 0.94, "sizes_of_the_largest_moments_within_atomic_spheres_μB": {"Ru": 0.98}}, "measured": ["Measured on CaRuO3 (Pnma): band gap 0 eV (a metal, no gap)."], "structure": {"cell": {"a": 5.505, "c": 5.085}, "sites": [["Ca", "2c", "1/3", "2/3", 0.25], ["Ru", "2b", 0, 0, 0.25], ["O", "6g", 0.7191, 0, 0]], "relaxed_in": "r²SCAN", "starting_structure": "a calculated one from the Open Quantum Materials Database"}, "ground_state": {"method": "r²SCAN", "program": "dft", "energy_above_hull_meV_per_atom": 66, "band_gap_eV": 0.0, "magnetic_order": "antiferromagnetic", "kind_of_order_is_decided_in_this_method": false}, "notes_on_the_results": {"notes": ["HSE06's state is the lower of two that were found with the d or f orbitals filled differently, by 13 meV per atom.", "HSE06 can hold up moments and open a false gap in a compound of a 4d or 5d metal that is really a metal, as many ruthenates and molybdates are.", "The structure was relaxed as a metal's, since r²SCAN leaves it no gap.", "The remaining notes are on the crystal's structure and ground state.", "The crystal lies 66 meV per atom above another structure of this formula, a measured one (COD 1533864) in space group Pnma.", "The magnetic order is undecided, since the lowest states are too close to rank with confidence.", "The ground state leaves out spin–orbit coupling, which is strong on Ru, and can change or remove the moments, and with them the order and any gap."]}, "run_times": {"this_property": ["HSE06 single point with band energies (20 atoms, 64 k-points, bands at 11 k-points, spin-polarised): 3.3 min on 16 vCPUs (AMD EPYC).", "PBEsol+U single point, 7 runs (20 atoms, 12 k-points, spin-polarised): 12 to 98 s each on 4 vCPUs (AMD EPYC), summing to 4.3 min.", "PBEsol+U search for the lowest filling of the orbitals (20 atoms, 12 k-points, spin-polarised, light settings): 3.8 min on 4 vCPUs (AMD EPYC).", "PBEsol+U single point (20 atoms, 12 k-points, spin-polarised): 13 s on 4 vCPUs (AMD EPYC).", "HSE06 single point with band energies, 2 runs (20 atoms, 64 k-points, spin-polarised): 6.2 min (bands at 7 k-points) and 7.1 min (bands at 11 k-points) on 32 vCPUs.", "Together these used 8.5 vCPU-hours."]}}